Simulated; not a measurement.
{"formula": "CsYGe2Cl8", "space_group": "P-1", "property": "refractive index and optical absorption", "method": {"name": "r²SCAN+rVV10 by independent particles, moved to HSE06's gap, without excitons, local fields, phonons or spin–orbit coupling", "program": "dft", "known_error": "In our tests on 54 crystals with direct gaps over 1.2 eV, it missed the refractive index measured below the gap by 3% on average, while Abbe numbers were about a quarter too high, and absorption near the edge was often only half the measured."}, "notes": ["The onsets rest on HSE06's gap, which is too narrow in such halides, and leave out excitons, which lower a real edge and so take back part of that error. In our tests on five, that gap lay from 1.5 eV under the measured edge of absorption to 0.3 above it.", "Coordinates of k are in the reciprocal axes of the conventional cell.", "The remaining notes are on the crystal's structure and ground state.", "The gap of a halide in r²SCAN+rVV10 is typically 25 to 35% too narrow, by our tests."], "caution": "The crystal's structure or ground state is in some doubt; see the notes after the results.", "values": {"refractive_index_at_long_wavelengths": 1.83, "electronic_permittivity": 3.37, "refractive_index_at_589_nm": 1.88, "refractive_index_at_589_nm_by_polarisation": {"at 35° from a": 1.83, "at 18° from c": 1.88, "at 39° from b": 1.94}, "birefringence_at_long_wavelengths": 0.091, "birefringence_at_589_nm": 0.104, "abbe_number": 24, "onset_of_direct_absorption_at_1_per_μm_eV": 4.4, "onset_above_band_gap_eV": 0.05, "onset_of_direct_absorption_at_10_per_μm_eV": 4.53, "direct_absorption_at_589_nm_per_μm": 0, "efficiency_of_an_ideal_solar_cell_0.5_μm_thick_by_direct_absorption_percent": 0.0}, "structure": {"cell": {"a": 5.932, "b": 7.268, "c": 8.961, "alpha": 84.02, "beta": 103.74, "gamma": 100.72}, "sites": [["Cs", "1a", 0, 0, 0], ["Y", "1b", 0, 0, 0.5], ["Ge", "2i", 0.4438, 0.6304, 0.3061], ["Cl", "2i", 0.0892, 0.7154, 0.3619], ["Cl", "2i", 0.2039, 0.2505, 0.3282], ["Cl", "2i", 0.3056, 0.628, 0.0515], ["Cl", "2i", 0.3853, 0.0213, 0.7235]], "relaxed_in": "r²SCAN+rVV10", "starting_structure": "a calculated one from the Alexandria database"}, "ground_state": {"method": "r²SCAN+rVV10", "program": "dft", "energy_above_hull_meV_per_atom": 65, "magnetic_order": "none"}, "notes_on_the_results": {"notes": ["Every transition is moved up by 0.69 eV, which makes the least direct gap 4.36 eV, as in HSE06. That is also its band gap, to within 0.02 eV.", "The transition across r²SCAN+rVV10's least direct gap, at the zone-boundary point k = (0.5, 0, 0), is weak: its Kane energy 2|p|²/m is 0.60 eV, as a mean over polarisations. The first transition at that point whose mean Kane energy is 1 eV or more lies 0.77 eV higher.", "Some polarisation reaches 1 per μm at 4.36 eV, and at 4.94 eV all of them do, a spread of 0.57 eV. The first polarisation lies at 38° from b and the last at 30° from c, 83° apart.", "Up to 11 eV, the mean ε₂, smoothed by 0.1 eV, has peaks of 2.8 at 5.5 eV, 4.4 at 6.4 eV, 3.5 at 7.3 eV and 2.9 at 9.6 eV.", "The remaining notes are on the crystal's structure and ground state.", "The crystal's relaxation moved far from the starting structure."]}, "run_times": {"this_property": ["HSE06 single point with band energies (12 atoms, 18 k-points, bands at 8 k-points): 25 s on 16 vCPUs (Intel Xeon).", "r²SCAN+rVV10 single point with independent-particle optics (12 atoms, 60 k-points, 122 bands, k·p interpolation between the k-points): 37 s on 16 vCPUs (Intel Xeon).", "r²SCAN+rVV10 single point with independent-particle optics (12 atoms, 60 k-points, 1 k-point for the optics, 37 empty bands): 17 s on 16 vCPUs (AMD EPYC).", "Together these used 21 vCPU-minutes."]}}